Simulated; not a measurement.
{"material": "Al₀.₆₂₅Ga₀.₃₇₅N/Al₀.₉₃₇₅Ga₀.₀₆₂₅N on Al₀.₉₃₇₅Ga₀.₀₆₂₅N(10−10)", "family": "junctions of wurtzite nitrides and oxides", "design": {"substrate": "Al0.9375Ga0.0625N", "face": "10-10", "first": "Al0.625Ga0.375N", "second": "Al0.9375Ga0.0625N"}, "junction": "Al₀.₆₂₅Ga₀.₃₇₅N/Al₀.₉₃₇₅Ga₀.₀₆₂₅N on Al₀.₉₃₇₅Ga₀.₀₆₂₅N(10−10)", "substrate": "Al0.9375Ga0.0625N", "face": "10-10", "method": "VASP. Each layer is strained to the substrate's lattice and relaxed in r²SCAN+rVV10. Its band edges are HSE06's, plus the shift that spin–orbit coupling gives the valence edge in r²SCAN. A superlattice of the two, relaxed in r²SCAN, lines them up. An alloy's conduction edge is the centre of its lowest unfolded valley.", "check_against_measurements": {"summary": "Against ten measured wurtzite junctions, all with GaN or ZnO as one side, changes in the barrier for holes were worse than predicting none. That comes from ScAlN on GaN, which missed a second-hand value (Jin et al., 2020, as quoted by Lonergan et al., 2026) by 0.79 eV. Our DFT code gives the same barrier within 0.01, and the cause is unchecked. Scandium was left out of these rules after that was seen. The other nine missed by 0.07 on average, where their measured barriers average only 0.11 and none is over 0.25, so they miss the bar too. Of four barriers for electrons, two came out at about half the measured value, and one at over twice it. Larger barriers are unchecked, and the gaps weren't scored.", "properties": {"barrier for electrons": {"bar": "missed, with only four measured junctions against the six needed, which were 0.18 eV off on barriers that average 0.33", "least_change_taken_as_resolved": "0.35 eV"}, "barrier for holes": {"bar": "missed, with an error in a change of 0.25 eV, or 0.09 without one junction with scandium, where predicting no change has 0.17 and the bar is half of that", "least_change_taken_as_resolved": "0.35 eV"}}, "failed": {"barrier for holes, counting one junction with scandium, which was then left out of the family": "an error in a change of 0.25 eV, against a bar of 0.09 and 0.17 for predicting no change"}}, "limits": "The atoms are at rest and the interfaces abrupt. Each layer is taken as coherent and uniform, whether or not it could be grown so. This method's gaps are mostly too small, by up to about 0.3 eV in cubic III–V compounds, 0.5 in cubic II–VI ones and 0.9 in ZnO, so it can close a narrow gap that is really open. An alloy's small cell can split its top valence bands without any strain, which lifts its valence edge. The small cell also mixes the valleys, so the conduction edge can lie 0.3 eV above the cell's lowest level, and is then uncertain by about 0.1.", "definition": "A barrier is the step in energy that a carrier meets in passing from the first layer into the second, as the mean of the superlattice's two interfaces. For electrons it is the second layer's conduction edge less the first's, and for holes the first layer's valence edge less the second's.", "barriers_eV": {"HSE06": {"electrons": 0.427, "holes": 0.321}, "HSE06 with spin–orbit coupling": {"electrons": 0.427, "holes": 0.321}}, "alignment_as_calculated": "of type I, with both carriers in the first layer, though its smaller barrier is near enough to zero for the method's error to change the type", "first_layer": {"material": "Al0.625Ga0.375N", "cell": "one special quasirandom structure of 32 atoms", "unstrained_a_by_Vegards_law_A": 3.132, "mean_strain_in_plane_percent": -1.05, "strain_along_growth_axis_percent": 0.61, "mean_tensile_stress_in_plane_GPa": -5.0, "mean_bond_lengths_A": {"Al–N": 1.883, "Ga–N": 1.932}, "band_gap_eV": {"HSE06": 4.695, "HSE06 with spin–orbit coupling": 4.694}, "HSE06_valleys_above_conduction_edge_eV": {"Γ": [0.0], "U": [1.23, 1.31, 1.23], "K": [1.63], "M": [1.86, 2.18, 1.86]}, "r2SCAN_splitting_of_top_two_valence_bands_by_strain_and_the_cells_low_symmetry_eV": 0.078, "structure_before_relaxing": {"cell_A": [[9.966, 0.0, 0.0], [0.0, 6.214, 0.0], [0.0, -3.107, 5.459]], "symbols": ["Al", "N", "Al", "N", "Al", "N", "Ga", "N", "Al", "N", "Al", "N", "Al", "N", "Ga", "N", "Al", "N", "Ga", "N", "Ga", "N", "Al", "N", "Al", "N", "Ga", "N", "Ga", "N", "Al", "N"], "positions_A": [[1.246, 0.0, 1.82], [3.114, 0.0, 1.82], [3.737, 1.554, 0.91], [0.623, 1.554, 0.91], [1.246, -1.554, 4.549], [3.114, -1.554, 4.549], [3.737, 0.0, 3.64], [0.623, 0.0, 3.64], [1.246, 3.107, 1.82], [3.114, 3.107, 1.82], [3.737, 4.66, 0.91], [0.623, 4.66, 0.91], [1.246, 1.554, 4.549], [3.114, 1.554, 4.549], [3.737, 3.107, 3.64], [0.623, 3.107, 3.64], [6.229, 0.0, 1.82], [8.097, 0.0, 1.82], [8.72, 1.554, 0.91], [5.606, 1.554, 0.91], [6.229, -1.554, 4.549], [8.097, -1.554, 4.549], [8.72, 0.0, 3.64], [5.606, 0.0, 3.64], [6.229, 3.107, 1.82], [8.097, 3.107, 1.82], [8.72, 4.66, 0.91], [5.606, 4.66, 0.91], [6.229, 1.554, 4.549], [8.097, 1.554, 4.549], [8.72, 3.107, 3.64], [5.606, 3.107, 3.64]]}, "structure_after_relaxing": {"cell_A": [[9.966, 0.0, 0.0], [0.0, 6.214, 0.0], [0.0, -3.107, 5.458]], "symbols": ["Al", "N", "Al", "N", "Al", "N", "Ga", "N", "Al", "N", "Al", "N", "Al", "N", "Ga", "N", "Al", "N", "Ga", "N", "Ga", "N", "Al", "N", "Al", "N", "Ga", "N", "Ga", "N", "Al", "N"], "positions_A": [[1.24, -0.0, 1.822], [3.117, -0.0, 1.787], [3.706, 1.553, 0.91], [0.689, 1.553, 0.908], [1.212, -1.554, 4.547], [3.089, -1.554, 4.597], [3.702, -0.0, 3.636], [0.646, -0.0, 3.622], [1.24, 3.107, 1.822], [3.117, 3.107, 1.787], [3.706, 4.66, 0.91], [0.689, 4.66, 0.908], [1.212, 1.553, 4.547], [3.089, 1.553, 4.597], [3.702, 3.107, 3.636], [0.646, 3.107, 3.622], [6.197, 0.0, 1.815], [8.078, -0.001, 1.865], [8.719, 1.552, 0.917], [5.599, 1.554, 0.939], [6.226, -1.552, 4.557], [8.169, -1.554, 4.519], [8.724, -0.0, 3.628], [5.631, 0.001, 3.596], [6.197, 3.107, 1.815], [8.078, 3.106, 1.865], [8.719, 4.659, 0.917], [5.599, 4.661, 0.939], [6.226, 1.555, 4.557], [8.169, 1.553, 4.519], [8.724, 3.107, 3.628], [5.631, 3.108, 3.596]]}}, "second_layer": {"material": "Al0.9375Ga0.0625N", "cell": "one special quasirandom structure of 32 atoms", "unstrained_a_by_Vegards_law_A": 3.107, "mean_strain_in_plane_percent": 0.0, "strain_along_growth_axis_percent": -0.0, "mean_tensile_stress_in_plane_GPa": -0.1, "mean_bond_lengths_A": {"Al–N": 1.889, "Ga–N": 1.94}, "band_gap_eV": {"HSE06": 5.442, "HSE06 with spin–orbit coupling": 5.442}, "HSE06_valleys_above_conduction_edge_eV": {"Γ": [0.0], "U": [0.79, 0.79, 0.79], "K": [0.9], "M": [1.63, 1.63, 1.63]}, "r2SCAN_splitting_of_top_two_valence_bands_by_strain_and_the_cells_low_symmetry_eV": 0.165, "structure_before_relaxing": {"cell_A": [[9.966, 0.0, 0.0], [0.0, 6.214, 0.0], [0.0, -3.107, 5.381]], "symbols": ["Al", "N", "Al", "N", "Al", "N", "Al", "N", "Al", "N", "Al", "N", "Al", "N", "Al", "N", "Al", "N", "Al", "N", "Al", "N", "Al", "N", "Al", "N", "Al", "N", "Al", "N", "Ga", "N"], "positions_A": [[1.246, 0.0, 1.794], [3.114, 0.0, 1.794], [3.737, 1.554, 0.897], [0.623, 1.554, 0.897], [1.246, -1.554, 4.485], [3.114, -1.554, 4.485], [3.737, 0.0, 3.588], [0.623, 0.0, 3.588], [1.246, 3.107, 1.794], [3.114, 3.107, 1.794], [3.737, 4.66, 0.897], [0.623, 4.66, 0.897], [1.246, 1.554, 4.485], [3.114, 1.554, 4.485], [3.737, 3.107, 3.588], [0.623, 3.107, 3.588], [6.229, 0.0, 1.794], [8.097, 0.0, 1.794], [8.72, 1.554, 0.897], [5.606, 1.554, 0.897], [6.229, -1.554, 4.485], [8.097, -1.554, 4.485], [8.72, 0.0, 3.588], [5.606, 0.0, 3.588], [6.229, 3.107, 1.794], [8.097, 3.107, 1.794], [8.72, 4.66, 0.897], [5.606, 4.66, 0.897], [6.229, 1.554, 4.485], [8.097, 1.554, 4.485], [8.72, 3.107, 3.588], [5.606, 3.107, 3.588]]}, "structure_after_relaxing": {"cell_A": [[9.966, 0.0, 0.0], [0.0, 6.214, 0.0], [0.0, -3.107, 5.381]], "symbols": ["Al", "N", "Al", "N", "Al", "N", "Al", "N", "Al", "N", "Al", "N", "Al", "N", "Al", "N", "Al", "N", "Al", "N", "Al", "N", "Al", "N", "Al", "N", "Al", "N", "Al", "N", "Ga", "N"], "positions_A": [[1.229, 0.0, 1.794], [3.127, 0.0, 1.794], [3.722, 1.552, 0.898], [0.639, 1.554, 0.897], [1.241, -1.547, 4.488], [3.137, -1.551, 4.486], [3.722, 0.0, 3.586], [0.639, 0.0, 3.588], [1.241, 3.107, 1.787], [3.137, 3.107, 1.79], [3.722, 4.662, 0.898], [0.639, 4.66, 0.897], [1.241, 1.547, 4.488], [3.137, 1.551, 4.486], [3.718, 3.107, 3.588], [0.699, 3.107, 3.588], [6.212, 0.0, 1.794], [8.116, 0.0, 1.794], [8.704, 1.553, 0.897], [5.616, 1.55, 0.899], [6.201, -1.551, 4.486], [8.093, -1.519, 4.504], [8.704, -0.0, 3.587], [5.616, 0.0, 3.584], [6.201, 3.107, 1.791], [8.093, 3.107, 1.754], [8.704, 4.661, 0.897], [5.616, 4.664, 0.899], [6.201, 1.551, 4.486], [8.093, 1.519, 4.504], [8.711, 3.107, 3.588], [5.619, 3.107, 3.588]]}}, "superlattice_before_relaxing": {"cell_A": [[9.966, 0.0, 0.0], [0.0, 6.214, 0.0], [0.0, 0.0, 21.679]], "symbols": ["Al", "N", "Al", "N", "Al", "N", "Ga", "N", "Al", "N", "Al", "N", "Al", "N", "Ga", "N", "Al", "N", "Ga", "N", "Ga", "N", "Al", "N", "Al", "N", "Ga", "N", "Ga", "N", "Al", "N", "Al", "N", "Al", "N", "Al", "N", "Ga", "N", "Al", "N", "Al", "N", "Al", "N", "Ga", "N", "Al", "N", "Ga", "N", "Ga", "N", "Al", "N", "Al", "N", "Ga", "N", "Ga", "N", "Al", "N", "Al", "N", "Al", "N", "Al", "N", "Al", "N", "Al", "N", "Al", "N", "Al", "N", "Al", "N", "Al", "N", "Al", "N", "Al", "N", "Al", "N", "Al", "N", "Al", "N", "Al", "N", "Ga", "N", "Al", "N", "Al", "N", "Al", "N", "Al", "N", "Al", "N", "Al", "N", "Al", "N", "Al", "N", "Al", "N", "Al", "N", "Al", "N", "Al", "N", "Al", "N", "Al", "N", "Al", "N", "Ga", "N"], "positions_A": [[1.24, 6.214, 1.822], [3.117, 6.214, 1.787], [3.706, 1.553, 0.91], [0.689, 1.553, 0.908], [1.212, 4.66, 4.547], [3.089, 4.66, 4.597], [3.702, 6.214, 3.636], [0.646, 6.214, 3.622], [1.24, 3.107, 1.822], [3.117, 3.107, 1.787], [3.706, 4.66, 0.91], [0.689, 4.66, 0.908], [1.212, 1.553, 4.547], [3.089, 1.553, 4.597], [3.702, 3.107, 3.636], [0.646, 3.107, 3.622], [6.197, 0.0, 1.815], [8.078, 6.213, 1.865], [8.719, 1.552, 0.917], [5.599, 1.554, 0.939], [6.226, 4.662, 4.557], [8.169, 4.66, 4.519], [8.724, 6.214, 3.628], [5.631, 0.001, 3.596], [6.197, 3.107, 1.815], [8.078, 3.106, 1.865], [8.719, 4.659, 0.917], [5.599, 4.661, 0.939], [6.226, 1.555, 4.557], [8.169, 1.553, 4.519], [8.724, 3.107, 3.628], [5.631, 3.108, 3.596], [1.24, 3.107, 7.28], [3.117, 3.107, 7.245], [3.706, 4.66, 6.368], [0.689, 4.66, 6.366], [1.212, 1.553, 10.005], [3.089, 1.553, 10.055], [3.702, 3.107, 9.094], [0.646, 3.107, 9.08], [1.24, 6.214, 7.28], [3.117, 6.214, 7.245], [3.706, 1.553, 6.368], [0.689, 1.553, 6.366], [1.212, 4.66, 10.005], [3.089, 4.66, 10.055], [3.702, 6.214, 9.094], [0.646, 6.214, 9.08], [6.197, 3.107, 7.273], [8.078, 3.106, 7.323], [8.719, 4.659, 6.375], [5.599, 4.661, 6.397], [6.226, 1.555, 10.015], [8.169, 1.553, 9.977], [8.724, 3.107, 9.087], [5.631, 3.108, 9.054], [6.197, 0.0, 7.273], [8.078, 6.213, 7.323], [8.719, 1.552, 6.375], [5.599, 1.554, 6.397], [6.226, 4.662, 10.015], [8.169, 4.66, 9.977], [8.724, 6.214, 9.087], [5.631, 0.001, 9.054], [1.229, 0.0, 12.71], [3.127, 0.0, 12.71], [3.722, 1.552, 11.814], [0.639, 1.554, 11.813], [1.241, 4.667, 15.404], [3.137, 4.663, 15.402], [3.722, 0.0, 14.502], [0.639, 0.0, 14.504], [1.241, 3.107, 12.703], [3.137, 3.107, 12.706], [3.722, 4.662, 11.814], [0.639, 4.66, 11.813], [1.241, 1.547, 15.404], [3.137, 1.551, 15.402], [3.718, 3.107, 14.504], [0.699, 3.107, 14.504], [6.212, 0.0, 12.71], [8.116, 0.0, 12.71], [8.704, 1.553, 11.813], [5.616, 1.55, 11.815], [6.201, 4.663, 15.402], [8.093, 4.695, 15.42], [8.704, 0.0, 14.503], [5.616, 0.0, 14.5], [6.201, 3.107, 12.707], [8.093, 3.107, 12.67], [8.704, 4.661, 11.813], [5.616, 4.664, 11.815], [6.201, 1.551, 15.402], [8.093, 1.519, 15.42], [8.711, 3.107, 14.504], [5.619, 3.107, 14.504], [1.229, 3.107, 18.091], [3.127, 3.107, 18.091], [3.722, 4.659, 17.195], [0.639, 4.661, 17.194], [1.241, 1.56, 20.785], [3.137, 1.556, 20.783], [3.722, 3.107, 19.883], [0.639, 3.107, 19.886], [1.241, 0.0, 18.084], [3.137, 0.0, 18.088], [3.722, 1.555, 17.195], [0.639, 1.553, 17.194], [1.241, 4.654, 20.785], [3.137, 4.658, 20.783], [3.718, 0.0, 19.885], [0.699, 0.0, 19.885], [6.212, 3.107, 18.091], [8.116, 3.107, 18.091], [8.704, 4.66, 17.194], [5.616, 4.657, 17.196], [6.201, 1.556, 20.783], [8.093, 1.588, 20.802], [8.704, 3.107, 19.884], [5.616, 3.107, 19.881], [6.201, 0.0, 18.088], [8.093, 0.0, 18.051], [8.704, 1.554, 17.194], [5.616, 1.557, 17.196], [6.201, 4.658, 20.783], [8.093, 4.626, 20.802], [8.711, 6.214, 19.885], [5.619, 0.0, 19.885]]}, "superlattice_after_relaxing": {"cell_A": [[9.966, 0.0, 0.0], [0.0, 6.214, 0.0], [0.0, 0.0, 21.679]], "symbols": ["Al", "N", "Al", "N", "Al", "N", "Ga", "N", "Al", "N", "Al", "N", "Al", "N", "Ga", "N", "Al", "N", "Ga", "N", "Ga", "N", "Al", "N", "Al", "N", "Ga", "N", "Ga", "N", "Al", "N", "Al", "N", "Al", "N", "Al", "N", "Ga", "N", "Al", "N", "Al", "N", "Al", "N", "Ga", "N", "Al", "N", "Ga", "N", "Ga", "N", "Al", "N", "Al", "N", "Ga", "N", "Ga", "N", "Al", "N", "Al", "N", "Al", "N", "Al", "N", "Al", "N", "Al", "N", "Al", "N", "Al", "N", "Al", "N", "Al", "N", "Al", "N", "Al", "N", "Al", "N", "Al", "N", "Al", "N", "Al", "N", "Ga", "N", "Al", "N", "Al", "N", "Al", "N", "Al", "N", "Al", "N", "Al", "N", "Al", "N", "Al", "N", "Al", "N", "Al", "N", "Al", "N", "Al", "N", "Al", "N", "Al", "N", "Al", "N", "Ga", "N"], "positions_A": [[1.242, 6.214, 1.824], [3.123, 6.214, 1.773], [3.721, 1.554, 0.899], [0.69, 1.554, 0.915], [1.222, 4.661, 4.548], [3.098, 4.661, 4.593], [3.709, 6.214, 3.628], [0.655, 6.214, 3.625], [1.242, 3.107, 1.827], [3.122, 3.107, 1.775], [3.721, 4.66, 0.899], [0.69, 4.66, 0.915], [1.222, 1.553, 4.548], [3.098, 1.553, 4.593], [3.708, 3.107, 3.63], [0.655, 3.107, 3.627], [6.202, 0.0, 1.801], [8.084, 6.214, 1.871], [8.709, 1.558, 0.92], [5.614, 1.554, 0.905], [6.235, 4.661, 4.549], [8.178, 4.661, 4.523], [8.732, 6.214, 3.631], [5.638, 0.0, 3.584], [6.202, 3.107, 1.803], [8.082, 3.107, 1.881], [8.709, 4.656, 0.92], [5.614, 4.66, 0.905], [6.235, 1.553, 4.549], [8.178, 1.553, 4.523], [8.733, 3.107, 3.636], [5.636, 3.107, 3.586], [1.248, 3.107, 7.277], [3.126, 3.107, 7.244], [3.716, 4.66, 6.366], [0.699, 4.661, 6.365], [1.204, 1.553, 9.999], [3.084, 1.553, 10.058], [3.706, 3.107, 9.098], [0.65, 3.107, 9.073], [1.249, 6.214, 7.276], [3.126, 6.214, 7.243], [3.716, 1.554, 6.366], [0.699, 1.554, 6.365], [1.204, 4.661, 9.999], [3.084, 4.661, 10.058], [3.706, 6.214, 9.097], [0.651, 6.214, 9.072], [6.205, 3.107, 7.271], [8.085, 3.107, 7.329], [8.727, 4.66, 6.379], [5.608, 4.66, 6.392], [6.242, 1.553, 10.013], [8.192, 1.551, 10.003], [8.729, 3.107, 9.095], [5.64, 3.107, 9.054], [6.204, 0.0, 7.27], [8.084, 6.214, 7.327], [8.727, 1.553, 6.379], [5.608, 1.554, 6.392], [6.242, 4.662, 10.013], [8.191, 4.663, 10.003], [8.73, 6.214, 9.09], [5.639, -0.0, 9.052], [1.225, 0.0, 12.708], [3.118, -0.0, 12.723], [3.706, 1.551, 11.826], [0.637, 1.554, 11.809], [1.234, 4.666, 15.404], [3.129, 4.663, 15.408], [3.714, -0.0, 14.509], [0.631, 0.0, 14.504], [1.238, 3.107, 12.699], [3.13, 3.107, 12.718], [3.707, 4.663, 11.826], [0.637, 4.66, 11.809], [1.234, 1.548, 15.404], [3.129, 1.551, 15.408], [3.712, 3.107, 14.51], [0.69, 3.107, 14.501], [6.207, -0.0, 12.724], [8.109, -0.0, 12.703], [8.713, 1.549, 11.806], [5.6, 1.55, 11.848], [6.194, 4.663, 15.408], [8.087, 4.694, 15.415], [8.699, -0.0, 14.499], [5.609, 0.0, 14.511], [6.196, 3.107, 12.718], [8.087, 3.107, 12.651], [8.713, 4.665, 11.806], [5.6, 4.664, 11.848], [6.194, 1.551, 15.408], [8.087, 1.52, 15.415], [8.703, 3.107, 14.494], [5.614, 3.107, 14.512], [1.221, 3.107, 18.095], [3.117, 3.107, 18.092], [3.714, 4.659, 17.199], [0.631, 4.661, 17.196], [1.247, 1.56, 20.793], [3.139, 1.557, 20.781], [3.716, 3.107, 19.881], [0.634, 3.107, 19.895], [1.233, 0.0, 18.089], [3.128, -0.0, 18.09], [3.714, 1.555, 17.199], [0.631, 1.553, 17.196], [1.248, 4.654, 20.793], [3.139, 4.657, 20.781], [3.714, -0.0, 19.884], [0.693, 0.0, 19.895], [6.206, 3.107, 18.094], [8.11, 3.107, 18.084], [8.698, 4.66, 17.189], [5.609, 4.657, 17.201], [6.183, 1.557, 20.784], [8.071, 1.591, 20.772], [8.702, 3.107, 19.874], [5.605, 3.107, 19.881], [6.194, 0.0, 18.091], [8.087, -0.0, 18.045], [8.698, 1.554, 17.189], [5.609, 1.557, 17.201], [6.183, 4.657, 20.784], [8.071, 4.623, 20.772], [8.705, 6.214, 19.879], [5.61, 0.0, 19.886]]}, "run_times": ["r²SCAN+rVV10 relaxation of a strained layer in VASP, 2 runs (32 atoms): 722 to 909 s each on 16 vCPUs (AMD EPYC, Intel Xeon).", "r²SCAN and HSE06 levels of a strained layer in VASP, 2 runs (32 atoms): 1,025 to 1,661 s each on 16 vCPUs (AMD EPYC).", "r²SCAN levels of a strained layer, without and with spin–orbit coupling, in VASP, 2 runs (32 atoms): 408 to 440 s each on 16 vCPUs (AMD EPYC).", "r²SCAN relaxation of the superlattice in VASP (128 atoms): 873 s on 60 vCPUs (AMD EPYC)."]}